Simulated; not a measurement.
{"formula": "LaYCo10", "space_group": "Pmmm", "property": "magnetocrystalline anisotropy and orbital moments", "method": {"name": "r²SCAN with spin–orbit coupling, in the projected form, by second variation, summed by tetrahedra, without the spins' canting", "program": "dft", "known_error": "On 20 ferromagnetic metals in our tests, given their measured structures and orders, it had the measured easy direction for 16 and the anisotropy constant within a factor of two for 10, but another order can reverse its sign. r²SCAN has no unique form for spins that can tilt. On 60 random magnets with small cells, in the DFT code but with smearing, older PAW data and coarser k-meshes, the spin–orbit part in its multicollinear form, which we trust less, differed from the projected form's by a median of 21%, and had the other sign for 6."}, "notes": ["The anisotropy field is 2K/M, the magnetic hardness is √(K/μ₀M²), and the bound on the energy product is for a coercivity as large as that field.", "The anisotropy is for 0 K, and includes the dipolar energy. We haven't tested the orbital moments against measurements.", "An element's sites are numbered as they come in the structure.", "The remaining notes are on the crystal's structure and ground state.", "r²SCAN puts the magnetic metals Cr, Fe and Co too low in energy beside many of their compounds, so one that has been made can seem unstable, most of all where that element is among its competing phases.", "r²SCAN can give a metal moments that are too large, or that the real one lacks, and can choose the wrong order."], "structure": {"cell": {"a": 3.865, "b": 4.952, "c": 8.959}, "sites": [["La", "1a", 0, 0, 0], ["Y", "1g", 0, 0.5, 0.5], ["Co", "1d", 0.5, 0, 0.5], ["Co", "1f", 0.5, 0.5, 0], ["Co", "2q", 0, 0, 0.3449], ["Co", "2r", 0, 0.5, 0.1736], ["Co", "4v", 0.5, 0.2563, 0.2595]], "relaxed_in": "r²SCAN", "starting_structure": "a calculated one from the Materials Project"}, "values": {"anisotropy_constant_MJ_per_m3": 1.53, "anisotropy_energy_meV_per_magnetic_atom": 0.16, "easy_axis": "a", "hard_axis": "b", "direction_is_clear_of_the_k_point_error": true, "anisotropy_field_T": 3.6, "magnetic_hardness_parameter": 1.3, "bound_on_the_energy_product_kJ_per_m3": 227, "spin_magnetisation_T": 1.07, "orbital_moments_μB": {"spins along a": {"La": -0.027, "Y": -0.03, "Co1": 0.088, "Co2": 0.103, "Co3": 0.112, "Co4": 0.095, "Co5": 0.092}, "spins along c": {"La": -0.019, "Y": -0.025, "Co1": 0.092, "Co2": 0.095, "Co3": 0.081, "Co4": 0.078, "Co5": 0.084}}}, "ground_state": {"method": "r²SCAN", "program": "dft", "energy_above_hull_meV_per_atom": 45, "magnetic_order": "ferromagnetic"}, "notes_on_the_results": {"notes": ["Spin–orbit coupling is added to the collinear state by second variation. In r²SCAN the spin moments within atomic spheres are La −0.26, Y −0.25, Co1 1.80, Co2 1.72, Co3 1.86, Co4 1.84, Co5 1.84 μB.", "The easiest direction is a. Spins along c cost 0.164 meV per magnetic atom more, and along b, the hardest, 0.280. The barrier between the first two is K = 1.53 MJ/m³, to within about 0.04 from the k-points and how they are summed.", "In meV per magnetic atom, the energy along c less that along a is made of +0.151 from spin–orbit coupling in second variation with smearing, −0.006 from removing the smearing and +0.019 from the dipolar fields between the atoms (without a sample's shape). Half the change in each element's spin–orbit energy is La −0.012, Y +0.009, Co +0.151. That splits what two elements cause together equally between them, and would add up to the first part if second order were exact.", "Orbital moments are means over a site's atoms, projected on orthogonalised (Löwdin) atomic orbitals, in second variation, and positive where parallel to the atom's spin.", "The dipolar part is summed over the spin density of the run without spin–orbit coupling. It leaves out each atom's field on itself, taking an atom to be all the points that lie nearest to it. With touching spheres as the atoms, it would be +0.020 meV per magnetic atom, in place of +0.019.", "In its projected form, r²SCAN sees the spin density only along the direction that is being tested, so a tilt of the spins away from that direction has no exchange field. Symmetry lets the spins cant when they lie along some of these directions. The projected form leaves out the energy of that canting, which can exceed the whole anisotropy, and reverse its sign.", "The finest k-mesh has 2,048 points. The directions' energies are summed on it by tetrahedra, which have no smearing but converge more slowly with the k-mesh. The density, the spin and orbital moments and the elements' shares have a Gaussian smearing of 0.1 eV. The PAW data and the cutoff, of 561 eV, are the defaults of the DFT code."]}, "run_times": {"this_property": ["r²SCAN single point (12 atoms, 256 k-points, spin-polarised): 70 s on 8 vCPUs (Intel Xeon).", "NumPy and SciPy, dipolar sum over the spin density: 9 s on 8 vCPUs (Intel Xeon).", "r²SCAN single point with force-theorem magnetic anisotropy, continued from the converged state (12 atoms, 256 k-points, 2,048-point k-mesh for the non-self-consistent bands, spin-polarised): 9.8 min on 8 vCPUs (Intel Xeon).", "Together these used 89 vCPU-minutes."]}}